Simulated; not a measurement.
{"step": "CH3CH(CH3)NC(CH3)O* → CH3CH(CH2)NC(CH3)O* + H*", "face": "Co(0001)", "about": "Part of a network of reactions for the thermal atomic layer deposition of Co on itself. The slab was cut from the crystal at rev-vdW-DF2's lattice (a = 2.478, c = 4.003 Å), and is 6.0 Å thick, with its lowest 50% of atoms held. It's a magnet in rev-vdW-DF2, with up to 1.7 μB on an atom, and the learned potentials that proposed its structures take no spin. In rev-vdW-DF2's tests of this slab with Cl, CO and an adatom, a finer k-mesh than the energies' moved an energy of adsorption by up to 0.02 eV (1.2%), a wider cell (where the site was the same) by 0.01 eV (0.7%), and more held layers by 0.02 eV (0.9%), where the percentages are of those energies' mean size. r²SCAN+rVV10 makes the clean slab a stronger magnet than rev-vdW-DF2 does (1.80 μB an atom against 1.67), and can stand apart on it: counted from CH₄ and H₂, it puts a C atom 0.67 eV higher, against at most 0.13 on the pure metals without spin.", "method": "Plane-wave PAW DFT in our DFT code. rev-vdW-DF2 made the structures and vibrations, from starts that learned potentials proposed, and r²SCAN+rVV10, optB88-vdW and RPBE are single points on those structures. optB88-vdW is close kin to rev-vdW-DF2, so their agreement shows little, and RPBE has no dispersion, so it binds large fragments too weakly. A star marks what is adsorbed. Each fragment is alone in its cell on a clean face, where a film that grows is crowded and rough. Energies are electronic, with no zero-point energy unless they say so. The slab is Co64, with its lowest 32 atoms held, in a cell of 0.85 nm² by 22.5 Å, with a dipole correction. Its k-mesh is 2×2 shifted for structures and 3×3 shifted for energies, which are extrapolated from a Gaussian smearing of 0.2 eV. Each energy had a search for lower electronic states. rev-vdW-DF2's also tested for a magnet, and the other methods have spin only where it found one. Wavenumbers are with the slab held still, so by the reduced mass the stretch of a bond to one of its atoms is too low, by up to about half where that atom is much the lighter. Reactants and products are each at their lowest found, and apart, from runs that aren't among those timed here. Atoms count as bonded within 1.22 times the sum of their covalent radii plus 0.1 Å, and hollows of different stacking aren't told apart.", "search": "The learned potential PET-MAD began 18 scans and 40 guesses with the bonds half made, and refined the lowest, which it also tried at 24 other places. Another learned potential climbed from 32 copies of the lowest tops. DFT tried 4 of the lowest paths, and a lower one may exist. Moves between sites and conformers are taken to be faster than the step. One calculator jumped between all these structures, which is the likely cause of any warning on its trajectory's energy.", "known_errors": ["Against 15 barriers of small molecules on Ru, Rh, Ir and NiAl, derived from measurements (three are those of functionals that match molecular beams, one of them RPBE), the mean absolute error was 0.41 eV (46% of the mean size) in rev-vdW-DF2, 0.50 (55%) in r²SCAN+rVV10, 0.35 (39%) in optB88-vdW and 0.16 (18%) in RPBE. On average rev-vdW-DF2 put the 7 from the gas 0.56 eV (77%) too low, the 5 splittings on the surface 0.29 eV (31%) too low and the 3 recombinations 0.28 eV (22%) too high. In rev-vdW-DF2, 29 differences between them of over 0.2 eV (0.87 on average) were 58% off, and 86% had the right sign. So rev-vdW-DF2 missed our pass mark (0.2 eV and 25%, with differences under 50% off and 85% right in sign). RPBE met it. Trends between faces are barely tested. No measured case had a halogen, a precursor or a large ligand, or was on Mo or a silicide.", "A random 162 steps were searched again on PET-MAD alone, about three times as hard and from another seed. In rev-vdW-DF2 its top was over 0.1 eV lower (about 14% of a typical barrier) in 24, and that much higher in 11. Only 10 of the lower ones were converged saddles that lead to the products, and those were at most 0.5 eV lower.", "As a test of the program alone, VASP made r²SCAN+rVV10 single points on the same structures for 1099 steps of smaller fragments without spin. Its barriers differed from our DFT code's by a mean 0.004 eV (0.6% of their mean size), and by at most 0.03."], "outcome": "The top is a saddle that was converged on DFT's forces, with a negative curvature along its mode. DFT relaxations from its two sides gave the structures before and after it. Those could stop at 0.05 eV/Å, so either may be a shelf and no true minimum.", "top_above_the_reactants_eV": {"rev-vdW-DF2": 0.76, "r²SCAN+rVV10": 0.99, "optB88-vdW": 0.86, "RPBE": 0.95, "range": "0.23 eV, 26% of their mean size (0.23 eV without RPBE)"}, "reaction_energy_eV": {"rev-vdW-DF2": -0.04, "r²SCAN+rVV10": 0.0, "optB88-vdW": 0.11, "RPBE": 0.31, "range": "0.35 eV, 304% of their mean size (0.15 eV without RPBE)", "signs": "differ"}, "rates": {"about": "By transition-state theory, at kT/h over the highest in free energy of the top and the two sides, with no tunnelling, diffusion or count of equivalent paths. Where two fragments meet, a constant is per site, and is to be multiplied by both coverages. The adsorbate's atoms vibrate harmonically on a rigid slab, with imaginary modes and those under 50 cm⁻¹ raised to that, which understates the entropy of what is loosely bound.", "°C": [200, 300, 400], "forward": {"rev-vdW-DF2_zero_point_change_to_the_top_eV": -0.16, "rev-vdW-DF2_prefactor_over_the_top_at_300_°C_per_s": "2.1e+12", "log10_rate_constant_per_s": {"rev-vdW-DF2": [5.9, 7.0, 7.9], "r²SCAN+rVV10": [3.4, 5.0, 6.1], "optB88-vdW": [4.8, 6.1, 7.1], "RPBE": [3.9, 5.4, 6.5], "range": [2.5, 2.0, 1.8], "range_without_RPBE": [2.5, 2.0, 1.8]}}, "backward": {"rev-vdW-DF2_zero_point_change_to_the_top_eV": -0.01, "rev-vdW-DF2_prefactor_over_the_top_at_300_°C_per_s": "2.2e+13", "log10_rate_constant_per_s": {"rev-vdW-DF2": [4.9, 6.4, 7.5], "r²SCAN+rVV10": [2.8, 4.7, 6.0], "optB88-vdW": [5.4, 6.9, 7.9], "RPBE": [6.6, 7.9, 8.7], "range": [3.8, 3.2, 2.7], "range_without_RPBE": [2.6, 2.2, 1.9]}}}, "in_rev-vdW-DF2": {"apart": {"CH3CH(CH3)NC(CH3)O*": "O to 2 Co; N to 1 Co", "CH3CH(CH2)NC(CH3)O*": "C to 2 Co; H to 1 Co; N to 2 Co; O to 1 Co", "H*": "H to 3 Co"}, "along_the_path": {"before": {"eV_against_the_top_on_the_structures_mesh": -0.67, "parting_C14–H16_Å": 1.12, "bonded": "O to 1 Co; N to 1 Co"}, "top": {"eV_against_the_top_on_the_structures_mesh": 0.0, "parting_C14–H16_Å": 1.58, "bonded": "O to 1 Co; N to 1 Co; C to 1 Co; H to 1 Co"}, "after": {"eV_against_the_top_on_the_structures_mesh": -0.64, "parting_C14–H16_Å": 2.76, "bonded": "O to 1 Co; N to 1 Co; C to 2 Co; H to 3 Co; H to 1 Co"}}, "at_the_top": {"bonds_to_the_slab_Å": {"O6–Co(s)": [1.93], "N7–Co(s)": [1.98], "C14–Co(s)": [2.13], "H16–Co(s)": [1.56]}, "own_bonds_Å": {"C1–C5": 1.51, "C5–O6": 1.29, "C5–N7": 1.33, "N7–C8": 1.48, "C8–C10": 1.53, "C8–C14": 1.52}, "bader_charge_e": -0.76, "bader_charges_e": {"C1": 0.02, "C5": 1.27, "O6": -1.13, "N7": -1.12, "C8": 0.35, "C10": 0.01, "C14": -0.16}, "work_function_eV": {"clean": 5.21, "with_it": 3.88}, "d_band_centre_of_the_bonded_atoms_when_clean_eV": -1.39, "moment_of_the_cell_μB": {"clean": 106.89, "with_it": 106.01}, "largest_move_of_a_slab_atom_Å": 0.12, "wavenumbers_cm-1": "934i 55 85 104 119 134 147 168 210 250 273 319 376 419 451 547 551 576 623 719 826 889 930 962 1003 1006 1027 1095 1124 1153 1267 1281 1338 1354 1370 1383 1405 1416 1429 1436 1460 1700 2852 2883 2907 2952 2971 2991 3012 3017 3060", "structure_Å": "C1 0.00 0.00 4.18; H2 0.66 -0.84 4.41; H3 0.47 0.93 4.55; H4 -0.95 -0.13 4.72; C5 -0.20 0.06 2.68; O6 0.46 -0.82 2.01; N7 -0.95 0.97 2.08; C8 -1.80 1.85 2.91; H9 -1.27 2.07 3.85; C10 -3.12 1.16 3.26; H11 -2.95 0.20 3.78; H12 -3.70 0.92 2.35; H13 -3.74 1.80 3.90; C14 -2.02 3.20 2.23; H15 -2.75 3.80 2.79; H16 -3.13 2.80 1.19; H17 -1.08 3.77 2.19; Co(s) 0.37 -1.01 0.09; Co(s) -0.90 1.14 0.11; Co(s) -2.13 3.32 0.11"}}, "run_times": ["a search for a fragment's poses with the learned potential PET-MAD (81 atoms): 638 s on 16 vCPUs (AMD EPYC).", "a search for a step's saddles with the learned potential PET-MAD (81 atoms): 1,291 s on 16 vCPUs (Intel Xeon).", "rev-vdW-DF2 search for a saddle and its ends in our DFT code, with the learned potential PET-MAD choosing the steps, 2 runs (81 atoms): 720 to 4,736 s each on 16 vCPUs (AMD EPYC, Intel Xeon).", "rev-vdW-DF2 relaxation of a slab in our DFT code (64 atoms): 82 s on 16 vCPUs (Intel Xeon).", "rev-vdW-DF2 single point on a slab in our DFT code, with a search for lower electronic states, 3 runs (64 to 81 atoms): 138 to 294 s each on 16 vCPUs (AMD EPYC, Intel Xeon).", "r²SCAN+rVV10 single point on a slab in our DFT code, with a search for lower electronic states, 2 runs (64 to 81 atoms): 241 to 284 s each on 16 vCPUs (AMD EPYC).", "optB88-vdW single point on a slab in our DFT code, with a search for lower electronic states, 2 runs (64 to 81 atoms): 182 to 277 s each on 16 vCPUs (AMD EPYC, Intel Xeon).", "RPBE single point on a slab in our DFT code, with a search for lower electronic states, 2 runs (64 to 81 atoms): 124 to 132 s each on 16 vCPUs (AMD EPYC).", "searches for saddles and their ends with a learned potential, and not DFT (81 atoms): 16 s on one shared H100.", "rev-vdW-DF2 force constants of an adsorbate by finite differences in our DFT code, 3 runs (81 atoms): 895 to 1,149 s each on 16 vCPUs (AMD EPYC, Intel Xeon)."]}